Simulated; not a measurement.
{"title": "B(CH₃)₃(g) → B(CH₃)₂* + CH₃*, at the two atoms of one dimer (bare C and bare C) on otherwise H-covered diamond(001)-2×1", "sort": "dissociative adsorption", "process": "epitaxy on diamond from the vapour, or its doping, pretreatment or contamination", "equation": "B(CH₃)₃(g) → B(CH₃)₂* + CH₃*", "surface": "H-covered diamond(001)-2×1: rows of dimers, eight to a cell. Each dangling bond bears H, except at the reacting site. The site is the two atoms of one dimer (C and C), which are bare. What it costs to uncover a site isn't counted. In the equation, * marks a group on the surface.", "molecules": ["trimethylborane"], "series": [{"series": "dissociative adsorption, as the crystal changes (reaction: B(CH₃)₃(g) → B(CH₃)₂* + CH₃*; face: (001)-2×1; cover of the other sites: H; site: the two atoms of one dimer)", "what_changes": "the crystal", "here": "diamond, at the two atoms of one dimer (bare C and bare C)"}, {"series": "dissociative adsorption, as the reaction changes (crystal: diamond; face: (001)-2×1; cover of the other sites: H; at the two atoms of one dimer (bare C and bare C))", "what_changes": "the reaction", "here": "B(CH₃)₃(g) → B(CH₃)₂* + CH₃*"}, {"series": "dissociative adsorption, as the face changes (reaction: B(CH₃)₃(g) → B(CH₃)₂* + CH₃*; crystal: diamond; cover of the other sites: H)", "what_changes": "the face", "here": "(001)-2×1, at the two atoms of one dimer (bare C and bare C)"}], "method": {"slab": "The slab has 7 atomic layers, and was built at the bulk's r²SCAN+rVV10 lattice constants. Its lowest two layers are held, as is the underside's ending of H on dimers. The top's reconstruction and cover were chosen, and weren't tested against others. For this record DFT relaxed all but the 48 held atoms of the slab's 142 (C₁₁₂H₃₀), in a periodic cell of 10.06 by 10.06 Å at 90° (1.01 nm²) that is 22.5 Å high.", "dft": "Plane-wave PAW DFT in our DFT code, with a cutoff of 510 eV (around which the plane waves fade out), a 2×2 mesh of k-points shifted from Γ by 0.5 and 0.5 of a step, Gaussian smearing of 0.02 eV and a dipole correction. Each gas is one molecule in a box, at the same cutoff. Structures were converged on r²SCAN+rVV10's own forces, to 0.03 eV/Å unless a doubt says otherwise, by our optimiser, in which a learned potential only chooses the next point. Each energy is then a single point with a search for lower electronic states, magnetic ones included. The values in HSE06-D3(BJ), rev-vdW-DF2, RPBE and ωB97M-V are such single points on r²SCAN+rVV10's structures, and not those methods' own minima or saddles. RPBE has no dispersion term, so can put a state that dispersion binds, as it does a large adsorbed molecule, far too high.", "search": "Paths were searched with the potential PET-MAD (PET-MAD-S 1.6, learned from r²SCAN without spin), with D3(BJ) added. From 2 choices of reacting atoms it relaxed 103 poses with the bonds half made, tried to climb from 9 of them to saddles, and drove the bonds from 10 other starts, and found 10 paths, repeats included. 3 of the lowest paths were then tried in DFT. The record gives one that runs downhill from the gas if there is one, and otherwise the lowest, preferring those without side reactions. Each saddle has a negative curvature in DFT, and was followed down on both sides. A lower path, or another reaction altogether, may exist. Any barrier between the gas and the path's start wasn't searched for in DFT.", "clusters": "A value “on a cluster” is the slab's in ωB97M-V, plus the named method's less ωB97M-V's on C12H21B, which is cut from each structure around the reacting atoms, with H on its 12 cut bonds. A gas is its own cluster. Those runs are our DFT code's, all-electron and scalar-relativistic, with the functionals in x2c-TZVPPall with added diffuse functions, and with no counterpoise correction. CCSD(T) is on restricted Hartree–Fock orbitals, with a frozen core and frozen natural orbitals, in x2c-TZVPPall, and MP2 adds the step to x2c-QZVPPall with diffuse functions, without extrapolating. Whatever the cluster leaves out, such as most of a molecule's binding by dispersion, stays the hybrid's. As a test of the cut, the change from r²SCAN+rVV10 to ωB97M-V in the barrier differs by 0.08 eV between cluster and slab, or 14% of that value.", "zero_point_terms": "They are harmonic, from the vibrations of 19 atoms at and around the reacting bonds, with all the others held. Each is for r²SCAN+rVV10's own states, and needn't suit a method whose value is between others.", "warnings": "The optimiser's points go through the program's interface for dynamics, which can warn of a trajectory's energy whenever the search jumps to an unrelated structure. A real change of electronic state at a given structure shows against its single point, and is then listed as a doubt."}, "known_errors": ["This sort of step missed our check against measurements. Against 3 measured activation energies of hydrides' and HCl's sticking on Si(001) and Ge(001), with zero-point terms added and the lowest of our mechanisms for each, r²SCAN+rVV10 was off by 0.33 eV on average (98% of their mean size), and too low in each. On the same structures the error was 0.26 eV (77%) in HSE06-D3(BJ), 0.21 eV (62%) in rev-vdW-DF2, 0.19 eV (57%) in RPBE. An apparent activation energy of sticking is only a rough measure of the saddle's energy from the gas.", "In 94 random steps of this kind, a second search with two to four times the tries found a path more than 0.1 eV lower, or one with no barrier, in 6, where barriers averaged 1.0 eV. Six slower ones hadn't ended, and neither search can find a mechanism that wasn't among its routes.", "On our structures, mostly of non-metals, VASP's single points repeated 133 of r²SCAN+rVV10's barriers to 0.008 eV on average (1% of their mean size), and 159 reaction energies to 0.012 eV (1%). A finer k-mesh moved such values by under 0.01 eV on average (under 1%), and by 0.17 eV at most.", "Energies are electronic ones, extrapolated to no smearing, with no zero-point, thermal or entropy terms and no spin–orbit coupling. They hold for this slab and coverage, and the slab's size wasn't varied for this case."], "reacting_bonds": {"site_and_mechanism": "B(CH₃)₂ goes to a surface C atom and CH₃ to the other", "bonds_to_form": ["B143–C6", "C144–C7"], "bonds_to_break": ["B143–C144"]}, "outcome": "One saddle was found on the path.", "values": [{"quantity": "barrier", "definition": "The energy of the saddle less that of the path's start.", "eV": {"r²SCAN+rVV10": 0.62, "CCSD(T) on a cluster": 0.78, "HSE06-D3(BJ)": 0.63, "rev-vdW-DF2": 0.62, "RPBE": 1.23, "ωB97M-V": 0.66}, "agreement": "The slab's 4 methods with dispersion span 0.04 eV, or 6% of r²SCAN+rVV10's value.", "zero_point_term_to_add_eV": {"r²SCAN+rVV10": 0.04}}, {"quantity": "saddle's energy from the gas", "definition": "The energy of the saddle less that of the reactants apart. It's negative where the saddle lies below the gas's level.", "eV": {"r²SCAN+rVV10": 0.24, "CCSD(T) on a cluster": 0.33, "HSE06-D3(BJ)": 0.25, "rev-vdW-DF2": 0.28, "RPBE": 1.5, "ωB97M-V": 0.19}, "agreement": "The slab's 4 methods with dispersion agree on the sign, and span 0.09 eV, or 38% of r²SCAN+rVV10's value. RPBE, without dispersion, has the same sign as r²SCAN+rVV10.", "zero_point_term_to_add_eV": {"r²SCAN+rVV10": 0.08}}, {"quantity": "reverse barrier", "definition": "The energy of the saddle less that of the path's end.", "eV": {"r²SCAN+rVV10": 2.57, "CCSD(T) on a cluster": 2.79, "HSE06-D3(BJ)": 2.69, "rev-vdW-DF2": 2.4, "RPBE": 2.15, "ωB97M-V": 2.77}, "agreement": "The slab's 4 methods with dispersion span 0.37 eV, or 14% of r²SCAN+rVV10's value.", "zero_point_term_to_add_eV": {"r²SCAN+rVV10": -0.11}}, {"quantity": "largest rise", "definition": "Each method's own largest rise from one state to a later one, between the reactants and the products, among the states that it calculated. In r²SCAN+rVV10 it's from the path's start to the saddle.", "eV": {"r²SCAN+rVV10": 0.62, "CCSD(T) on a cluster": 0.78, "HSE06-D3(BJ)": 0.63, "rev-vdW-DF2": 0.62, "RPBE": 1.5, "ωB97M-V": 0.66}, "agreement": "The slab's 4 methods with dispersion span 0.04 eV, or 6% of r²SCAN+rVV10's value.", "zero_point_term_to_add_eV": {"r²SCAN+rVV10": 0.04}}, {"quantity": "adsorption energy", "definition": "The energy of the path's start less that of the reactants apart. It's negative where the gas binds, before it reacts. Only places near the reacting sites were searched.", "eV": {"r²SCAN+rVV10": -0.38, "CCSD(T) on a cluster": -0.46, "HSE06-D3(BJ)": -0.38, "rev-vdW-DF2": -0.34, "RPBE": 0.27, "ωB97M-V": -0.47}, "agreement": "The slab's 4 methods with dispersion agree on the sign, and span 0.13 eV, or 34% of r²SCAN+rVV10's value. RPBE, without dispersion, has the opposite sign to r²SCAN+rVV10.", "zero_point_term_to_add_eV": {"r²SCAN+rVV10": 0.04}}, {"quantity": "reaction energy", "definition": "The energy of the path's end less that of the reactants apart. It's negative where the step releases energy. The product is the minimum in which this path ends, and may not be the lowest.", "eV": {"r²SCAN+rVV10": -2.33, "CCSD(T) on a cluster": -2.47, "HSE06-D3(BJ)": -2.44, "rev-vdW-DF2": -2.12, "RPBE": -0.65, "ωB97M-V": -2.58}, "agreement": "The slab's 4 methods with dispersion agree on the sign, and span 0.46 eV, or 20% of r²SCAN+rVV10's value. RPBE, without dispersion, has the same sign as r²SCAN+rVV10.", "zero_point_term_to_add_eV": {"r²SCAN+rVV10": 0.19}}], "rate_constants": {"about": "log₁₀ of rates in s⁻¹ over one saddle at one site, by harmonic transition-state theory. Each takes its method's energies, and r²SCAN+rVV10's quantum vibrations of the atoms that the zero-point terms cover, with those under 50 cm⁻¹ raised to that. The spread is that of the methods with dispersion. It isn't the whole error, since tunnelling, other paths, anharmonic motion and the other atoms' entropy are left out. None is given where a barrier is too low for the theory, or from a molecule that the method binds by under 3kT. They haven't been checked against measurements, and aren't rates of growth or etching.", "tables": [{"of": "From the gas over the saddle. It's for a free site and an ideal gas at 1 Torr, and holds while adsorbed molecules mostly desorb again. None is given where they would mostly fill the site.", "rates": [{"celsius": 700, "log10_per_second": {"r²SCAN+rVV10": -2.6, "CCSD(T) on a cluster": -3.1, "HSE06-D3(BJ)": -2.7, "rev-vdW-DF2": -2.9, "RPBE": -9.1, "ωB97M-V": -2.4}, "spread_in_decades": 0.7}, {"celsius": 900, "log10_per_second": {"r²SCAN+rVV10": -2.3, "CCSD(T) on a cluster": -2.6, "HSE06-D3(BJ)": -2.3, "rev-vdW-DF2": -2.4, "RPBE": -7.7, "ωB97M-V": -2.1}, "spread_in_decades": 0.5}, {"celsius": 1100, "log10_per_second": {"r²SCAN+rVV10": -2.0, "CCSD(T) on a cluster": -2.3, "HSE06-D3(BJ)": -2.0, "rev-vdW-DF2": -2.1, "RPBE": -6.6, "ωB97M-V": -1.8}, "spread_in_decades": 0.5}]}, {"of": "From the path's start over the saddle. The molecule can desorb instead, so this doesn't rank gases by how readily they react.", "rates": [{"celsius": 700, "log10_per_second": {"r²SCAN+rVV10": 6.8, "CCSD(T) on a cluster": 6.0, "HSE06-D3(BJ)": 6.8, "rev-vdW-DF2": 6.8, "RPBE": null, "ωB97M-V": 6.6}, "spread_in_decades": 0.8}, {"celsius": 900, "log10_per_second": {"r²SCAN+rVV10": 7.4, "CCSD(T) on a cluster": 6.7, "HSE06-D3(BJ)": 7.3, "rev-vdW-DF2": null, "RPBE": null, "ωB97M-V": 7.2}}, {"celsius": 1100, "log10_per_second": {"r²SCAN+rVV10": null, "CCSD(T) on a cluster": 7.2, "HSE06-D3(BJ)": null, "rev-vdW-DF2": null, "RPBE": null, "ωB97M-V": 7.6}}]}, {"of": "Backwards from the path's end over the saddle.", "rates": [{"celsius": 700, "log10_per_second": {"r²SCAN+rVV10": 0.8, "CCSD(T) on a cluster": -0.4, "HSE06-D3(BJ)": 0.2, "rev-vdW-DF2": 1.7, "RPBE": 3.0, "ωB97M-V": -0.3}, "spread_in_decades": 2.1}, {"celsius": 900, "log10_per_second": {"r²SCAN+rVV10": 3.0, "CCSD(T) on a cluster": 2.1, "HSE06-D3(BJ)": 2.5, "rev-vdW-DF2": 3.8, "RPBE": 4.9, "ωB97M-V": 2.2}, "spread_in_decades": 1.7}, {"celsius": 1100, "log10_per_second": {"r²SCAN+rVV10": 4.6, "CCSD(T) on a cluster": 3.8, "HSE06-D3(BJ)": 4.2, "rev-vdW-DF2": 5.2, "RPBE": 6.2, "ωB97M-V": 3.9}, "spread_in_decades": 1.4}]}]}, "states": {"about": "All of these are r²SCAN+rVV10's, unless a key names another method. An atom's number is its place in the cell, and a bonded neighbour is any atom within about 1.3 times the sum of the covalent radii, which at a saddle can be a mere contact. Energies count from the surface before the step, with any arriving gas far away. An imaginary wavenumber is from DFT's curvature along a direction that the optimiser's model gave, so its size is a lower limit. Stiff vibrations are the harmonic ones above 1300 cm⁻¹, of the atoms around the reacting bonds alone. A slab's gap and edges are those of the whole thin slab at its k-points, surface states and underside included, so they aren't the material's own. Those points omit Γ, so they can overstate even the slab's gap, and serve only to compare states. Where a molecule has no bound empty level, its LUMO is a state of its box. The dipole is the whole cell's, and is positive where its positive end is on top.", "in_order": [{"state": "the surface before the step", "is": "a minimum", "stiff_vibrations_per_cm": [1385], "bonded_neighbours_Å": {"C6": "C7 1.39, C26 1.52, C22 1.52", "C7": "C6 1.39, C27 1.52, C23 1.52"}, "bader_charges_e": {"C6": -0.1, "C7": -0.1}, "gap_eV": {"r²SCAN+rVV10": 2.7, "HSE06-D3(BJ)": 3.6}, "band_edges_from_the_vacuum_eV": {"r²SCAN+rVV10": {"highest_filled": -4.63, "lowest_empty": -1.93}, "HSE06-D3(BJ)": {"highest_filled": -5.03, "lowest_empty": -1.43}}, "dipole_e_Å": -0.06}, {"state": "the arriving gas", "is": "a molecule of BC₃H₉", "lengths_Å": {"B143–C144": 1.57}, "bonded_neighbours_Å": {"B143": "C152 1.57, C148 1.57, C144 1.57", "C144": "H146 1.09, H147 1.09, H145 1.10, B143 1.57"}, "bader_charges_e": {"B143": 2.08, "C144": -0.67}, "homo_lumo_gap_eV": {"r²SCAN+rVV10": 6.68, "HSE06-D3(BJ)": 7.56}}, {"state": "the path's start", "is": "a minimum", "energy_eV": -0.38, "lengths_Å": {"B143–C6": 3.51, "C144–C7": 3.45, "B143–C144": 1.57}, "bonded_neighbours_Å": {"C6": "C7 1.39, C26 1.52, C22 1.52", "C7": "C6 1.39, C23 1.52, C27 1.52", "B143": "C144 1.57, C148 1.57, C152 1.57", "C144": "H145 1.09, H146 1.09, H147 1.10, B143 1.57"}, "bader_charges_e": {"C6": -0.1, "C7": -0.1, "B143": 2.07, "C144": -0.67, "sum over the atoms from the gas": -0.03}, "gap_eV": {"r²SCAN+rVV10": 2.67, "HSE06-D3(BJ)": 3.6}, "dipole_e_Å": -0.06}, {"state": "the saddle", "is": "a saddle", "energy_eV": 0.24, "lengths_Å": {"B143–C6": 1.94, "C144–C7": 2.47, "B143–C144": 1.68}, "angles_deg": {"C144–B143–C6": 113, "B143–C144–C7": 65}, "imaginary_wavenumber_per_cm": 144, "bonded_neighbours_Å": {"C6": "C7 1.45, C22 1.57, C26 1.57, B143 1.94", "C7": "C6 1.45, C27 1.50, C23 1.50", "B143": "C152 1.63, C148 1.63, C144 1.68, C6 1.94", "C144": "H146 1.09, H145 1.09, H147 1.10, B143 1.68"}, "bader_charges_e": {"C6": -0.27, "C7": -0.03, "B143": 1.84, "C144": -0.51, "sum over the atoms from the gas": -0.07}, "gap_eV": {"r²SCAN+rVV10": 2.48, "HSE06-D3(BJ)": 3.37}, "dipole_e_Å": -0.43}, {"state": "the path's end", "is": "a minimum", "energy_eV": -2.33, "lengths_Å": {"B143–C6": 1.62, "C144–C7": 1.54, "B143–C144": 2.77}, "bonded_neighbours_Å": {"C6": "C26 1.57, C22 1.58, C7 1.68, B143 1.62", "C7": "C144 1.54, C27 1.56, C23 1.56, C6 1.68", "B143": "C152 1.58, C148 1.59, C6 1.62", "C144": "H146 1.08, H145 1.09, H147 1.09, C7 1.54"}, "bader_charges_e": {"C6": -0.66, "C7": 0.02, "B143": 2.0, "C144": 0.04, "sum over the atoms from the gas": 0.61}, "gap_eV": {"r²SCAN+rVV10": 3.53, "HSE06-D3(BJ)": 4.32}, "dipole_e_Å": 0.1}]}, "structures": {"about": "Positions in Å of the reacting groups and the atoms that hold them, with the vacuum along +z. The slab is periodic in its plane, so two bonded atoms may be printed a cell apart. The minima and saddles are r²SCAN+rVV10's.", "the path's start": "C6 4.33 3.77 12.06; C7 5.72 3.77 12.06; C22 3.86 2.49 11.40; C23 6.20 2.49 11.40; C26 3.86 5.06 11.40; C27 6.20 5.06 11.40; B143 5.22 3.77 15.45; C144 6.78 3.77 15.34; H145 7.20 2.88 14.86; H146 7.20 4.66 14.86; H147 7.17 3.77 16.37; C148 4.44 2.42 15.65; H149 4.32 2.29 16.74; H150 3.42 2.44 15.25; H151 4.95 1.53 15.29; C152 4.44 5.12 15.65; H153 4.95 6.01 15.29; H154 3.42 5.10 15.25; H155 4.32 5.26 16.74", "the saddle": "C6 4.29 3.77 12.22; C7 5.73 3.77 12.02; C22 3.86 2.49 11.41; C23 6.21 2.49 11.41; C26 3.86 5.05 11.41; C27 6.21 5.06 11.41; B143 4.72 3.77 14.11; C144 6.38 3.77 14.41; H145 6.95 2.89 14.12; H146 6.95 4.66 14.12; H147 6.38 3.77 15.51; C148 4.13 2.47 14.89; H149 4.23 2.71 15.95; H150 3.06 2.29 14.72; H151 4.66 1.53 14.76; C152 4.13 5.08 14.89; H153 4.66 6.02 14.76; H154 3.06 5.26 14.72; H155 4.22 4.83 15.95", "the path's end": "C6 4.18 3.77 12.28; C7 5.87 3.79 12.25; C22 3.86 2.50 11.41; C23 6.20 2.51 11.41; C26 3.85 5.04 11.42; C27 6.19 5.05 11.40; B143 3.73 3.71 13.84; C144 6.49 3.89 13.64; H145 6.79 2.93 14.06; H146 7.37 4.53 13.62; H147 5.82 4.36 14.36; C148 4.07 2.54 14.86; H149 4.27 2.97 15.84; H150 3.14 1.96 15.00; H151 4.86 1.84 14.63; C152 2.99 4.83 14.67; H153 3.77 5.38 15.22; H154 2.39 5.57 14.15; H155 2.38 4.37 15.45"}, "run_times": ["relaxations with the learned potential PET-MAD and D3(BJ) (142 atoms): 45 s on 8 vCPUs (AMD EPYC).", "search for the step's paths with the learned potential PET-MAD and D3(BJ) (155 atoms): 1,964 s on 16 vCPUs (AMD EPYC).", "r²SCAN+rVV10 relaxation in our DFT code, with the learned potential PET-MAD choosing the steps, 4 runs (142 to 155 atoms): 56 to 110 s each on 16 vCPUs (AMD EPYC, Intel Xeon).", "r²SCAN+rVV10 single point in our DFT code, with a search for lower electronic states, 7 runs (142 to 155 atoms): 144 to 451 s each on 16 vCPUs (AMD EPYC, AMD EPYC 9755, Intel Xeon, Intel Xeon Platinum 8259CL).", "r²SCAN+rVV10 relaxation of a molecule in our DFT code, with the learned potential PET-MAD choosing the steps (13 atoms): 23 s on 8 vCPUs (AMD EPYC).", "r²SCAN+rVV10 single point of a molecule in our DFT code, with a search for lower electronic states (13 atoms): 23 s on 8 vCPUs (AMD EPYC).", "r²SCAN+rVV10 search for saddles and their ends in our DFT code, with the learned potential PET-MAD choosing the steps (155 atoms): 1,187 s on 16 vCPUs (AMD EPYC).", "rev-vdW-DF2 single point of a molecule in our DFT code, with a search for lower electronic states (13 atoms): 14 s on 8 vCPUs (AMD EPYC).", "RPBE single point of a molecule in our DFT code, with a search for lower electronic states (13 atoms): 8 s on 8 vCPUs (AMD EPYC).", "HSE06-D3(BJ) single point of a molecule in our DFT code, with a search for lower electronic states (13 atoms): 18 s on 8 vCPUs (AMD EPYC).", "ωB97M-V single point of a molecule in our DFT code, with a search for lower electronic states (13 atoms): 80 s on 8 vCPUs (AMD EPYC).", "rev-vdW-DF2 single point in our DFT code, with a search for lower electronic states (142 atoms): 162 s on 16 vCPUs (Intel Xeon).", "RPBE single point in our DFT code, with a search for lower electronic states (142 atoms): 77 s on 16 vCPUs (AMD EPYC).", "HSE06-D3(BJ) single point in our DFT code, with a search for lower electronic states (142 atoms): 19 s on one H100.", "ωB97M-V single point in our DFT code, with a search for lower electronic states (142 atoms): 36 s on one H100.", "rev-vdW-DF2 single points on 3 structures in our DFT code, with a search for lower electronic states (155 atoms): 209 s on 16 vCPUs (AMD EPYC).", "RPBE single points on 3 structures in our DFT code, with a search for lower electronic states (155 atoms): 153 s on 16 vCPUs (AMD EPYC).", "HSE06-D3(BJ) single points on 3 structures in our DFT code, with a search for lower electronic states (155 atoms): 58 s on one H100.", "ωB97M-V single points on 3 structures in our DFT code, with a search for lower electronic states (155 atoms): 110 s on one H100.", "r²SCAN+rVV10 force constants by finite differences in our DFT code, 4 runs (142 to 155 atoms): 422 to 1,772 s each on 16 vCPUs (Intel Xeon, Intel Xeon 6975P-C).", "r²SCAN+rVV10 force constants by finite differences in our DFT code (13 atoms): 212 s on 8 vCPUs (AMD EPYC).", "single points of a molecule or a capped cluster in HSE06-D3(BJ), ωB97M-V, r²SCAN+rVV10, in a triple-zeta basis, in our DFT code, 5 runs (13 to 34 atoms): 6 to 54 s each on 8 vCPUs (AMD EPYC 9755, Intel Xeon).", "CCSD(T) of a molecule or a capped cluster in a triple-zeta basis, with MP2 in a quadruple-zeta one, in our DFT code (21 atoms): 399 s on 16 vCPUs (Intel Xeon).", "CCSD(T) of a molecule or a capped cluster in a triple-zeta basis, with MP2 in a quadruple-zeta one, in our DFT code (13 atoms): 38 s on 8 vCPUs (AMD EPYC).", "CCSD(T) of a molecule or a capped cluster in a triple-zeta basis, with MP2 in a quadruple-zeta one, in our DFT code, 3 runs (34 atoms): 270 to 627 s each on 32 vCPUs (AMD EPYC)."]}